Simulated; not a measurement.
{"material": "amorphous Si₈₁Ca₁₉ oxynitride with 38% N", "nominal_atomic_percent": {"Ca": 7.54, "N": 22.93, "O": 37.41, "Si": 32.13}, "how_its_cells_were_made": "The learned potential PET-MAD-S 1.6 cooled 6 melts of about 98 atoms (starting temperature 3800 to 4300 K) at 84 to 95 K/ps, with its pressure corrected to DFT's, to 45% of their starting temperature, and then to 300 K in a few ps. VASP, in r²SCAN+rVV10 without spin, then relaxed each glass's atoms and volume at 0 K. Springs kept the hot anions from pairing. So fast a quench leaves more disorder than a real glass has, and the composition may really crystallise or unmix.", "cell": "Number 4 of 6. One cell's values scatter about the glass's.", "atoms_in_the_cell": {"Ca": 8, "N": 22, "O": 37, "Si": 31}, "structure": {"method": "A learned potential's quench, last relaxed in r²SCAN+rVV10 by our DFT code.", "cubic_cell_side_angstrom": 10.871, "positions_angstrom": {"Ca": [[0.79, 6.39, 5.61], [2.07, 9.71, 1.23], [9.55, 9.66, 6.68], [4.6, 3.16, 10.0], [3.85, 3.9, 6.36], [7.06, 3.6, 3.34], [1.75, 5.77, 2.44], [6.15, 8.36, 1.64]], "N": [[1.95, 0.98, 3.18], [2.61, 3.64, 1.02], [6.14, 0.56, 7.02], [7.51, 5.33, 7.26], [9.18, 3.37, 4.63], [7.88, 6.87, 2.9], [3.14, 1.84, 8.01], [9.91, 6.1, 0.82], [0.53, 0.4, 8.37], [8.43, 10.82, 1.9], [8.96, 4.19, 2.07], [1.43, 1.37, 5.89], [7.44, 1.09, 4.5], [8.73, 7.18, 8.81], [6.18, 3.23, 5.65], [0.98, 3.54, 3.15], [4.01, 2.09, 2.67], [1.41, 1.77, 10.27], [5.28, 10.17, 8.93], [4.22, 1.33, 5.28], [8.42, 4.26, 9.89], [10.39, 5.48, 8.15]], "O": [[9.61, 8.6, 0.66], [7.9, 9.85, 8.56], [0.07, 9.72, 2.48], [1.11, 7.63, 3.8], [1.86, 4.89, 6.85], [9.61, 1.14, 6.41], [6.96, 1.5, 9.57], [5.88, 0.38, 2.44], [3.75, 10.03, 3.77], [1.78, 4.34, 9.39], [10.71, 10.79, 0.26], [0.14, 3.01, 7.7], [6.11, 2.91, 1.19], [1.29, 7.61, 1.12], [4.28, 9.31, 0.69], [3.31, 10.32, 6.92], [10.78, 3.62, 0.19], [4.88, 7.64, 3.78], [7.58, 7.57, 5.63], [5.42, 3.88, 8.12], [10.82, 7.95, 7.05], [5.3, 9.25, 5.91], [7.08, 9.32, 3.7], [6.33, 7.73, 7.92], [0.73, 9.97, 4.93], [4.65, 0.98, 0.15], [7.94, 2.85, 7.72], [9.42, 1.72, 9.72], [6.82, 8.23, 10.52], [10.3, 5.63, 3.6], [2.79, 10.46, 9.81], [3.24, 7.74, 5.48], [5.33, 6.12, 5.96], [9.51, 8.61, 4.44], [0.39, 7.66, 9.66], [10.18, 1.0, 3.99], [3.4, 5.3, 4.29]], "Si": [[2.17, 0.9, 9.01], [9.15, 5.93, 2.4], [9.74, 10.05, 1.36], [7.99, 8.0, 4.11], [4.23, 8.86, 4.76], [0.21, 1.53, 7.1], [8.68, 5.45, 8.54], [0.83, 0.67, 4.41], [7.35, 10.87, 3.11], [6.72, 0.2, 8.6], [4.34, 10.34, 10.35], [2.27, 2.69, 2.44], [10.81, 0.98, 9.93], [3.01, 1.04, 6.53], [0.17, 8.87, 3.86], [5.23, 1.64, 1.58], [3.6, 0.84, 3.73], [10.77, 7.5, 0.34], [6.04, 1.55, 5.61], [1.47, 3.41, 10.71], [6.71, 3.81, 7.14], [0.87, 4.43, 8.02], [9.46, 4.49, 0.43], [7.41, 8.24, 9.08], [8.17, 2.63, 9.3], [6.69, 6.72, 6.7], [4.92, 10.18, 7.22], [9.05, 1.76, 4.91], [10.4, 7.19, 8.39], [10.23, 3.9, 3.43], [4.19, 6.53, 4.83]]}}, "density": {"method": "The volume that VASP's r²SCAN+rVV10 gave after the learned potential's quench.", "known_error": "It was 4% from the measured density (root mean square) in 45 oxide glasses and dense films.", "g_per_cm3": 2.7}, "thermal_conductivity": {"method": "Calculated by the harmonic theory of Allen and Feldman, in r²SCAN+rVV10 without spin, by our plane-wave PAW DFT code. That relaxed the cell's atoms again at its volume, to 0.003 eV/Å, and found its force constants by perturbation theory, at 500 eV and Γ. They were interpolated to 4×4×4 wavevectors, with the long-ranged forces of the Born charges. A mode's diffusivity sums its couplings to the others by the heat flux, and we gave that sum's delta function a Gaussian's standard deviation of 1.6 meV, which is four spacings of the lower half of the modes. The modes have Bose–Einstein statistics, and the structure is frozen at every temperature. Anharmonicity, the long free paths of sound waves, any electrons' heat and a film's interfaces are left out.", "known_error": "It usually reads low, and it failed its check on films. For about 55 bulk oxide glasses at room temperature, it gave a median 0.8 of the measured value, and 0.65 to 1.1 for eight in ten. About a quarter of those were measured as diffusivities, which we multiplied by our own heat capacities. For 19 oxide and nitride films the median was 0.8 too, but that range was 0.5 to 1.6, and it predicted the changes between one laboratory's films no better than assuming none. In–Zn and In–Ga–Zn oxides read 0.45 to 0.75, and no oxide of Hf or Zr could be checked. Other temperatures are nearly unchecked, and the cold values can be much lower still, as Si₃N₄'s was at 100 K.", "at_300_k_w_per_m_k": 0.936, "along_x_y_and_z_at_300_k_w_per_m_k": [0.869, 0.962, 0.975], "by_temperature_w_per_m_k": {"100 K": 0.418, "150 K": 0.613, "200 K": 0.754, "250 K": 0.858, "300 K": 0.936, "400 K": 1.04, "500 K": 1.11, "600 K": 1.15}}, "dielectric_response": {"method": "Perturbation theory in r²SCAN+rVV10 by our DFT code, on a shifted 2×2×2 mesh, with the ions' part from the harmonic modes at Γ. One soft mode can dominate that part in a cell.", "known_error": "These weren't themselves checked against measurements. In 356 oxide cells both constants were a median 2% above those of a method in VASP, whose static constant erred by about 25% against measured oxides. That one was 1.6 to 1.8 times too high for five of nine films with much La or Zr, and only 0.4 to 0.6 of the four highest measured constants, those of Nb₂O₅, SrTa₂O₆, LaLuO₃ and a bismuth borate.", "electronic_dielectric_constant": 2.98, "static_dielectric_constant": 9.46, "mean_born_charges_e": {"Ca": 2.44, "N": -2.16, "O": -1.84, "Si": 3.09}}, "run_times": ["r²SCAN+rVV10 relaxation, perturbation theory with a field and Allen–Feldman sums in our DFT code (98 atoms): 419 s on 16 vCPUs (AMD EPYC)."]}